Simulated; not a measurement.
{"film": "amorphous In₂O₃", "gas": "He", "method": "Plane-wave PAW DFT in VASP 6.6.1, at Γ, in fixed periodic cells with one neutral molecule or atom of the gas. The learned potential PET-MAD-S 1.6, with D3, proposed the sites and paths, and chose the optimiser's steps. Any structure here was then relaxed on r²SCAN+rVV10's own forces, with a cutoff of 400 eV and VASP's standard PAW datasets for most non-metals. Those settings also gave the vibrations, and leave multiple bonds such as N₂'s about 1% too long. Energies are single points at those structures, with more accurate datasets and a cutoff of 600 eV, in r²SCAN+rVV10, rev-vdW-DF2, PBE0-D3(BJ) and r²SCAN. The last lacks long-range dispersion, and any of them may prefer another site or path than the first's. Spin is assumed to be absent. Energies have no zero-point or thermal term, unless they say so.", "cells": "The film is modelled by 6 periodic cells, with no surface, which were chosen from 8 for a low energy and a wide gap. First the learned potential PET-MAD-S 1.6 quenched them from the melt at a median of about 60 K/ps, with springs to keep hot anions from pairing. r²SCAN, in an earlier build of our DFT code, then aged each by keeping whichever of over 100 local disturbances lowered it, and r²SCAN+rVV10 relaxed it to zero stress. This case tried 5 of them, with their atoms relaxed again in VASP.", "check_against_measurements": "This case has no verdict of its own. r²SCAN+rVV10's medians, with zero-point energy, were compared with measurements by marks that were set beforehand. For He, Ne, H₂, O₂, Ar and N₂ in plain, melt-quenched amorphous SiO₂ they're 0.07 eV from silica glass's heats of solution on average, and five bind too strongly. That passes the mark of 0.1 eV, but is 64% of their mean size, so it shows little more than that they're small. SiO₂ of ordinary density that was built by bond switching does the same.", "known_errors": "These are in r²SCAN+rVV10, with percentages of the values' mean size. A case's cells scatter by 0.12 eV (33%) on average, as a standard deviation, so a median of five is itself rough. In cells of 22 films, nearly all of light elements, eight k-points, relaxing at the final settings, or single points in a second code (our DFT code) each moved the value by at most 0.006 eV (under 2%) on average, as did eight copies of the cell with one molecule, in the learned potential. A harder search from another seed found a site more than 0.05 eV lower in 1 of 30 cells, by 0.38 eV (57% of that one).", "film_alone": {"atoms_in_a_cell": {"In": 42, "O": 63}, "density_g_per_cm3": 7.03, "median_gap_at_Γ_eV": {"r²SCAN+rVV10": 1.13, "rev-vdW-DF2": 0.66, "PBE0-D3(BJ)": 2.84, "r²SCAN": 1.17}}, "definitions": "A cell's energy of solution is that of moving one molecule or atom from the vacuum to the lowest site found in that cell, and is negative where it binds. The gas has to stay whole, with no new covalent bond, though it may bind to a metal's ion, and H₂O, NH₃, HF and H₂ to any cation. The potential relaxed it from dozens of starts in each cell, and r²SCAN+rVV10 from the lowest few of those. A real film also has rare sites that cells so small lack, which could hold the first of a gas more tightly. The gas's vibrations are harmonic, with the film held. One whose force constant is negative or under 0.05 eV/Å² is listed as soft, and is raised to that wherever it's used. The film's strain energy is that of its atoms as they stand, with the gas taken away, minus the relaxed film's. Two of the film's atoms count as bonded up to 0.33 Å beyond their covalent radii's sum, but not a metal to a metal, Si or Ge, nor two cations that only share an edge. A bond is listed as broken or made only if their distance also changes by more than 0.5 Å.", "cells_with_a_value": 5, "median_energy_of_solution_eV": {"r²SCAN+rVV10": 0.45, "rev-vdW-DF2": 0.51, "PBE0-D3(BJ)": 0.44, "r²SCAN": 0.51}, "methods_with_dispersion_agree": {"on_the_sign": true, "spread_eV": 0.07, "as_a_percent_of_r²SCAN+rVV10's": 16}, "r²SCAN+rVV10's_median_with_the_gas's_zero-point_energy_eV": 0.51, "by_cell": {"cell 1": {"energy_above_the_free_gas_eV": {"r²SCAN+rVV10": 0.45, "rev-vdW-DF2": 0.54, "PBE0-D3(BJ)": 0.45, "r²SCAN": 0.52}, "r²SCAN+rVV10": {"zero-point_energy_above_the_free_gas's_eV": 0.07, "gas's_wavenumbers_per_cm": [300, 350, 440], "nearest_contacts_Å": "He···In 2.36, He···O 2.37, He···O 2.38, He···O 2.39, He···O 2.56, He···O 2.60", "gas's_Bader_charge": -0.04, "from_its_centre_to_the_untouched_film's_nearest_atom_Å": 2.28, "film's_largest_move_Å": "O 0.11", "film's_strain_energy_eV": 0.05, "film's_bonds_changed": "none", "film's_atoms_within_4_Å_of_that_centre": "In -0.79 0.69 -2.11; O 1.19 1.13 1.71; O -2.12 -0.53 0.95; O 1.60 -1.75 0.36; O 0.57 2.11 -1.34; O 0.80 -0.61 -2.40; In -0.15 -2.45 1.08; In 2.12 1.87 0.06; In -0.96 0.54 2.64; O -1.44 2.23 1.17; O 0.18 -1.25 2.83; O -1.85 -1.15 -2.38; In 2.53 -1.38 -1.48; O -2.43 1.78 -1.47; O 3.44 0.37 -0.67; In -3.28 1.29 0.53; In -0.57 3.62 -0.17; O -0.50 -3.59 -0.77; In 2.19 -0.07 3.04; In -0.30 -2.58 -2.78; In -3.46 -1.48 -1.14"}}, "cell 2": {"energy_above_the_free_gas_eV": {"r²SCAN+rVV10": 0.48, "rev-vdW-DF2": 0.56, "PBE0-D3(BJ)": 0.49, "r²SCAN": 0.55}, "r²SCAN+rVV10": {"zero-point_energy_above_the_free_gas's_eV": 0.07, "gas's_wavenumbers_per_cm": [220, 400, 490], "nearest_contacts_Å": "He···O 2.28, He···In 2.42, He···O 2.46, He···O 2.47, He···O 2.49, He···O 2.56", "gas's_Bader_charge": -0.04, "from_its_centre_to_the_untouched_film's_nearest_atom_Å": 2.18, "film's_largest_move_Å": "O 0.10", "film's_strain_energy_eV": 0.03, "film's_bonds_changed": "none", "film's_atoms_within_4_Å_of_that_centre": "O 1.73 0.70 1.31; In -2.41 -0.13 -0.02; O -1.38 -1.50 -1.38; O 1.03 1.18 -1.91; O -1.61 1.01 1.61; O 1.44 -1.75 -1.18; In 0.17 -0.62 -2.51; O -1.97 1.23 -1.54; O -1.70 -1.85 1.23; In 2.58 -1.14 0.69; In -0.16 -2.92 -0.15; In -0.48 -1.00 2.72; In 2.20 1.98 -0.41; O 1.03 -2.31 1.60; In 0.03 2.17 2.35; O 1.11 3.26 0.89; O 0.33 0.56 3.75"}}, "cell 3": {"energy_above_the_free_gas_eV": {"r²SCAN+rVV10": 0.45, "rev-vdW-DF2": 0.51, "PBE0-D3(BJ)": 0.44, "r²SCAN": 0.51}, "r²SCAN+rVV10": {"zero-point_energy_above_the_free_gas's_eV": 0.06, "gas's_wavenumbers_per_cm": [240, 300, 490], "nearest_contacts_Å": "He···O 2.27, He···O 2.31, He···O 2.34, He···O 2.54, He···In 2.56, He···O 2.73", "gas's_Bader_charge": -0.04, "from_its_centre_to_the_untouched_film's_nearest_atom_Å": 2.16, "film's_largest_move_Å": "O 0.11", "film's_strain_energy_eV": 0.05, "film's_bonds_changed": "none", "film's_atoms_within_4_Å_of_that_centre": "O -1.81 1.17 0.71; O 1.90 0.01 1.32; O 1.15 -1.37 -1.51; O 0.52 1.86 -1.65; In -0.42 -2.51 -0.30; O -1.97 -1.65 0.92; In -2.77 -0.24 -0.67; In -0.59 2.83 0.00; In -1.72 -0.28 2.46; O -1.69 -1.78 -1.83; In 2.69 -1.57 0.00; In 1.42 0.24 -2.77; O 0.76 2.69 1.64; O 1.24 -2.91 0.94; In 2.62 1.91 1.01; O -2.56 0.76 -2.57"}}, "cell 4": {"energy_above_the_free_gas_eV": {"r²SCAN+rVV10": 0.07, "rev-vdW-DF2": 0.12, "PBE0-D3(BJ)": 0.07, "r²SCAN": 0.13}, "r²SCAN+rVV10": {"zero-point_energy_above_the_free_gas's_eV": 0.04, "gas's_wavenumbers_per_cm": [140, 200, 290], "nearest_contacts_Å": "He···O 2.62, He···O 2.69, He···O 2.77, He···O 2.81, He···In 2.84, He···O 2.86", "gas's_Bader_charge": -0.03, "from_its_centre_to_the_untouched_film's_nearest_atom_Å": 2.6, "film's_largest_move_Å": "O 0.04", "film's_strain_energy_eV": 0.01, "film's_bonds_changed": "none", "film's_atoms_within_4_Å_of_that_centre": "O -0.97 -1.86 -1.58; O 0.42 1.86 -1.90; O 2.39 1.30 0.55; O -0.20 2.43 1.40; In -1.54 -2.35 0.44; O 0.51 -2.72 0.70; O -2.44 -0.67 1.35; O 0.56 -0.05 2.84; In -2.00 1.44 1.61; In 1.19 2.84 -0.25; O 2.38 -0.67 -2.03; In 3.18 -0.44 -0.09; In 1.07 -2.46 -2.16; In 0.85 -2.07 2.62; In 1.91 1.58 2.56; O -2.63 0.85 -2.34; O 2.76 -1.76 1.61; In 1.34 0.65 -3.36"}}, "cell 5": {"energy_above_the_free_gas_eV": {"r²SCAN+rVV10": 0.19, "rev-vdW-DF2": 0.25, "PBE0-D3(BJ)": 0.17, "r²SCAN": 0.25}, "r²SCAN+rVV10": {"zero-point_energy_above_the_free_gas's_eV": 0.04, "gas's_wavenumbers_per_cm": [110, 250, 350], "nearest_contacts_Å": "He···O 2.50, He···O 2.50, He···O 2.57, He···In 2.76, He···O 2.81, He···In 2.82", "gas's_Bader_charge": -0.03, "from_its_centre_to_the_untouched_film's_nearest_atom_Å": 2.41, "film's_largest_move_Å": "O 0.09", "film's_strain_energy_eV": 0.02, "film's_bonds_changed": "none", "film's_atoms_within_4_Å_of_that_centre": "O 1.13 -2.14 -0.64; O 1.19 2.16 -0.43; O -2.22 -1.22 0.46; In -0.89 -1.46 2.16; O -1.31 0.59 2.41; In 0.42 1.54 -2.32; In 0.14 2.12 1.93; O -1.55 0.72 -2.33; O -1.60 2.64 0.47; O 1.89 1.17 2.50; In -2.82 -1.06 -1.57; In -3.10 0.69 1.22; O 1.17 -0.21 -3.20; In 2.45 -1.30 -2.06; O 3.47 -0.50 -0.49; O 0.58 -2.88 2.10; In 3.41 0.28 1.40; In -0.23 -3.70 -0.70; In 2.40 -2.82 0.95; In -2.63 2.47 -1.51"}}}, "run_times": ["r²SCAN+rVV10 relaxation and vibrations of the free gas, in VASP (1 atoms): 45 s on 16 vCPUs (AMD EPYC).", "single points in r²SCAN+rVV10, then rev-vdW-DF2, then r²SCAN, then PBE0-D3(BJ), in VASP, 16 runs (1 to 106 atoms): 185 to 10,819 s each on 16 vCPUs (AMD EPYC, Intel Xeon).", "r²SCAN+rVV10 relaxation of the film alone, in VASP, 9 runs (105 atoms): 476 to 3,375 s each on 16 vCPUs (AMD EPYC, Intel Xeon).", "the search for sites and paths with the learned potential PET-MAD-S 1.6, 5 runs (106 atoms): 2,327 to 4,259 s each on 16 vCPUs (AMD EPYC, Intel Xeon).", "r²SCAN+rVV10 relaxation of the gas at a site, in VASP, 18 runs (106 atoms): 408 to 3,666 s each on 16 vCPUs (AMD EPYC, Intel Xeon).", "r²SCAN+rVV10 search for the saddle at a top, in VASP, 56 runs (106 atoms): 737 to 6,351 s each on 16 vCPUs (AMD EPYC, Intel Xeon).", "r²SCAN+rVV10 relaxations from both sides of the highest top, in VASP, 5 runs (106 atoms): 4,537 to 12,991 s each on 16 vCPUs (AMD EPYC, Intel Xeon).", "single points in r²SCAN+rVV10, in VASP, 10 runs (105 atoms): 869 to 1,809 s each on 16 vCPUs (AMD EPYC, Intel Xeon).", "r²SCAN+rVV10 vibrations of the gas in the held film, in VASP, 10 runs (106 atoms): 724 to 1,898 s each on 16 vCPUs (AMD EPYC, Intel Xeon)."]}